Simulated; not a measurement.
{"formula": "Be", "space_group": "P6_3/mmc", "property": "relaxed structure and ground state", "method": {"name": "BEEF-vdW", "program": "VASP 6.6.1", "in_general": "The crystal is relaxed with density functional theory in VASP, a plane-wave PAW code, using BEEF-vdW, a nonlocal van der Waals functional that was trained on molecules, solids and surfaces, with spin. DFT starts from a learned potential's guess (PET-MAD or PET-OMat) where that lies near the starting structure, and from the starting structure too where the guess goes far. A few collinear magnetic orders are tried wherever a moment survives, and the relaxation keeps the starting symmetry unless such an order lowers it. All this is at 0 K, for perfectly ordered crystals, without zero-point energy, spin–orbit coupling or a Hubbard U. VASP gives the energies, forces and stresses, and our own optimiser moves the atoms and the cell, with the stress corrected for the finite cutoff."}, "structure": {"cell": {"a": 2.264, "c": 3.554}, "sites": [["Be", "2c", "1/3", "2/3", 0.25]], "relaxed_in": "BEEF-vdW", "starting_structure": "a measured one from the Crystallography Open Database", "before_relaxation": {"space_group": "P6_3/mmc", "cell": {"a": 2.285, "c": 3.584}, "sites": [["Be", "2c", "1/3", "2/3", 0.25]]}}, "values": {"volume_Å3_per_atom": 7.89, "density_g_per_cm3": 1.9, "formation_energy_eV_per_atom": 0.0, "band_gap_eV": 0.0, "magnetic_order": "none"}, "measured": ["Measured at an unlisted temperature: a = 2.285 Å and c = 3.584 Å (Acta Crystallographica, Section B 40, 169, 1984; COD 9017314). The relaxed volume is 2.6% smaller."], "notes_on_the_results": {"notes": ["Relaxed Be: space group P6_3/mmc, 2 atoms in the primitive cell, 7.89 Å³ per atom, 1.90 g/cm³", "Neighbours: Be has 12 Be (6 at 2.21 and 6 at 2.26 Å) [anticuboctahedron].", "Formation energy: 0.000 eV per atom, from hcp Be (space group P6_3/mmc).", "Magnetism: no moments survive from a start with parallel spins.", "Band gap (BEEF-vdW): none, so it is a metal. Its electrons could fill whole bands, but these overlap the next by at least 1.92 eV. The density of states at the Fermi level, averaged over about 0.1 eV, is 0.06 per eV per atom."]}, "run_times": {"this_calculation": ["VASP, BEEF-vdW single point (2 atoms, 320 k-points, spin-polarised, light settings): 8 s on 16 vCPUs (AMD EPYC).", "The learned potential PET-OMat, finite-difference Hessian to precondition DFT's relaxation, 2 runs (2 atoms): 7 to 8 s each on 4 vCPUs (Intel Xeon).", "VASP, BEEF-vdW relaxation, 2 runs (2 atoms): 24 s (3,179 k-points, 4 steps) and 34 s (7,935 k-points, 3 steps) on 16 vCPUs (AMD EPYC).", "VASP, BEEF-vdW single point with band energies (2 atoms, 3,179 k-points, bands at 472 k-points): 19 s on 16 vCPUs (AMD EPYC).", "Together these used 24 vCPU-minutes."]}}